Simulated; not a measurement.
{"series": "A free film of a compound in the phase antipolar orthorhombic (Pbca) with (001) faces, 6 layers of cations thick, at its crystal's own lattice, with 5 × (H2O taken up) on each face of the cell", "what_changes": "the compound", "about": "These values are gathered from the members' own records, and the series may have further members that aren't given here. A pair of members is compared in the methods that have both. The methods disagree on it if two put it in opposite orders, each by more than any stated margin, and it's otherwise too close to tell if one is within that margin. Signs are counted likewise. A percentage is null where the mean size is within the margin. Agreement between methods doesn't show that they're right.", "quantities": [{"quantity": "the mean surface energy of its two faces, against free H2O at 0 K, in J/m²", "methods_and_checks": ["Single points, in VASP unless another code is named, on r²SCAN+rVV10 structures that the learned potential PET-MAD searched, at 0 K with static nuclei. One-shot HSE06 is HSE06's energy and levels on r²SCAN+rVV10's orbitals, without self-consistency. r²SCAN+rVV10's adsorption energies of water, with no vibrations, against 10 heats measured on oxides' powders: 39% off on average (our mark is 25%), and 10 are too large in size; the changes between them are 59% off (mark 50%), and 26 of 33 go the right way. This missed our marks. r²SCAN+rVV10's adsorption energies of water and ammonia, with no vibrations, against 6 from thermal desorption off single faces of TiO2 and MgO: 24% off on average (our mark is 25%), and 5 are too large in size; the changes between them are 40% off (mark 50%), and 6 of 6 go the right way. This met our marks. r²SCAN+rVV10's surface energies with water, against 7 measured on powders: 62% off on average (our mark is 25%), and 0 are too large in size; the changes between them are 92% off (mark 50%), and 13 of 17 go the right way. This missed our marks. A search with twice the effort, from another seed, found a lower form, by over 0.02 J/m², in 3 of 34 films with an ending or moved ions that keep their phase. The largest gain was 0.09 J/m², or 8% of their mean surface energy. The records give the forms so found, but a film with no such start may have missed as much."], "members": [{"member": "HfO2", "note": "The bare film that its change counts from lies on another cut of the crystal, so that change includes rearranging the film from one cut to the other. The bare film that its change counts from is only metastable, 0.16 J/m² over one that has left the phase, in r²SCAN+rVV10. Some of its molecules are on no cation, and its levels depend on how those are turned, so they aren't compared.", "r²SCAN+rVV10": -0.386, "r²SCAN": -0.408, "PBEsol": -0.5, "LDA": -0.925, "one-shot HSE06": -0.262}, {"member": "ZrO2", "note": "The bare film that its change counts from lies on another cut of the crystal, so that change includes rearranging the film from one cut to the other. The bare film that its change counts from is only metastable, 0.16 J/m² over one that has left the phase, in r²SCAN+rVV10. Some of its molecules are on no cation, and its levels depend on how those are turned, so they aren't compared.", "r²SCAN+rVV10": -0.377, "r²SCAN": -0.39, "PBEsol": -0.47, "LDA": -0.879, "one-shot HSE06": -0.24}, {"member": "Hf0.5Zr0.5O2", "note": "The bare film that its change counts from lies on another cut of the crystal, so that change includes rearranging the film from one cut to the other. The bare film that its change counts from is only metastable, 0.16 J/m² over one that has left the phase, in r²SCAN+rVV10. Some of its molecules are on no cation, and its levels depend on how those are turned, so they aren't compared.", "r²SCAN+rVV10": -0.379, "r²SCAN": -0.397, "PBEsol": -0.486, "LDA": -0.903, "one-shot HSE06": -0.254}], "agreement": {"margin": 0.02, "all methods": {"on_each_member's_sign": {"agree": 3, "disagree": 0}, "on_each_pair's_order": {"agree": 0, "disagree": 0, "too_close_to_tell": 3}}, "r²SCAN against r²SCAN+rVV10": {"on_each_member's_sign": {"agree": 3, "disagree": 0}, "on_each_pair's_order": {"agree": 0, "disagree": 0, "too_close_to_tell": 3}, "mean_difference": -0.0177, "mean_absolute_difference_as_percent_of_the_mean_size": 4.6, "mean_absolute_difference_in_changes_between_members_as_percent_of_their_mean_size": null}, "PBEsol against r²SCAN+rVV10": {"on_each_member's_sign": {"agree": 3, "disagree": 0}, "on_each_pair's_order": {"agree": 0, "disagree": 0, "too_close_to_tell": 3}, "mean_difference": -0.105, "mean_absolute_difference_as_percent_of_the_mean_size": 27.5, "mean_absolute_difference_in_changes_between_members_as_percent_of_their_mean_size": null}, "LDA against r²SCAN+rVV10": {"on_each_member's_sign": {"agree": 3, "disagree": 0}, "on_each_pair's_order": {"agree": 0, "disagree": 0, "too_close_to_tell": 3}, "mean_difference": -0.522, "mean_absolute_difference_as_percent_of_the_mean_size": 137.0, "mean_absolute_difference_in_changes_between_members_as_percent_of_their_mean_size": null}, "one-shot HSE06 against r²SCAN+rVV10": {"on_each_member's_sign": {"agree": 3, "disagree": 0}, "on_each_pair's_order": {"agree": 0, "disagree": 0, "too_close_to_tell": 3}, "mean_difference": 0.129, "mean_absolute_difference_as_percent_of_the_mean_size": 33.8, "mean_absolute_difference_in_changes_between_members_as_percent_of_their_mean_size": null}}}, {"quantity": "the film's energy over the compound's usual crystal, against free H2O at 0 K, in meV per cation", "methods_and_checks": ["Single points, in VASP unless another code is named, on r²SCAN+rVV10 structures that the learned potential PET-MAD searched, at 0 K with static nuclei. One-shot HSE06 is HSE06's energy and levels on r²SCAN+rVV10's orbitals, without self-consistency. r²SCAN+rVV10's adsorption energies of water, with no vibrations, against 10 heats measured on oxides' powders: 39% off on average (our mark is 25%), and 10 are too large in size; the changes between them are 59% off (mark 50%), and 26 of 33 go the right way. This missed our marks. r²SCAN+rVV10's adsorption energies of water and ammonia, with no vibrations, against 6 from thermal desorption off single faces of TiO2 and MgO: 24% off on average (our mark is 25%), and 5 are too large in size; the changes between them are 40% off (mark 50%), and 6 of 6 go the right way. This met our marks. r²SCAN+rVV10's surface energies with water, against 7 measured on powders: 62% off on average (our mark is 25%), and 0 are too large in size; the changes between them are 92% off (mark 50%), and 13 of 17 go the right way. This missed our marks. A search with twice the effort, from another seed, found a lower form, by over 0.02 J/m², in 3 of 34 films with an ending or moved ions that keep their phase. The largest gain was 0.09 J/m², or 8% of their mean surface energy. The records give the forms so found, but a film with no such start may have missed as much."], "members": [{"member": "HfO2", "note": "The bare film that its change counts from lies on another cut of the crystal, so that change includes rearranging the film from one cut to the other. The bare film that its change counts from is only metastable, 0.16 J/m² over one that has left the phase, in r²SCAN+rVV10. Some of its molecules are on no cation, and its levels depend on how those are turned, so they aren't compared.", "r²SCAN+rVV10": -80.4, "r²SCAN": -66.2, "PBEsol": -93.0, "LDA": -221.3, "one-shot HSE06": -14.0}, {"member": "ZrO2", "note": "The bare film that its change counts from lies on another cut of the crystal, so that change includes rearranging the film from one cut to the other. The bare film that its change counts from is only metastable, 0.16 J/m² over one that has left the phase, in r²SCAN+rVV10. Some of its molecules are on no cation, and its levels depend on how those are turned, so they aren't compared.", "r²SCAN+rVV10": -82.8, "r²SCAN": -67.7, "PBEsol": -88.4, "LDA": -216.0, "one-shot HSE06": -11.7}, {"member": "Hf0.5Zr0.5O2", "note": "The bare film that its change counts from lies on another cut of the crystal, so that change includes rearranging the film from one cut to the other. The bare film that its change counts from is only metastable, 0.16 J/m² over one that has left the phase, in r²SCAN+rVV10. Some of its molecules are on no cation, and its levels depend on how those are turned, so they aren't compared.", "r²SCAN+rVV10": -81.5, "r²SCAN": -67.2, "PBEsol": -91.5, "LDA": -219.4, "one-shot HSE06": -14.4}], "agreement": {"margin": 3.0, "all methods": {"on_each_member's_sign": {"agree": 3, "disagree": 0}, "on_each_pair's_order": {"agree": 0, "disagree": 0, "too_close_to_tell": 3}}, "r²SCAN against r²SCAN+rVV10": {"on_each_member's_sign": {"agree": 3, "disagree": 0}, "on_each_pair's_order": {"agree": 0, "disagree": 0, "too_close_to_tell": 3}, "mean_difference": 14.5, "mean_absolute_difference_as_percent_of_the_mean_size": 17.8, "mean_absolute_difference_in_changes_between_members_as_percent_of_their_mean_size": null}, "PBEsol against r²SCAN+rVV10": {"on_each_member's_sign": {"agree": 3, "disagree": 0}, "on_each_pair's_order": {"agree": 0, "disagree": 0, "too_close_to_tell": 3}, "mean_difference": -9.4, "mean_absolute_difference_as_percent_of_the_mean_size": 11.5, "mean_absolute_difference_in_changes_between_members_as_percent_of_their_mean_size": null}, "LDA against r²SCAN+rVV10": {"on_each_member's_sign": {"agree": 3, "disagree": 0}, "on_each_pair's_order": {"agree": 0, "disagree": 0, "too_close_to_tell": 3}, "mean_difference": -137.0, "mean_absolute_difference_as_percent_of_the_mean_size": 168.4, "mean_absolute_difference_in_changes_between_members_as_percent_of_their_mean_size": null}, "one-shot HSE06 against r²SCAN+rVV10": {"on_each_member's_sign": {"agree": 3, "disagree": 0}, "on_each_pair's_order": {"agree": 0, "disagree": 0, "too_close_to_tell": 3}, "mean_difference": 68.2, "mean_absolute_difference_as_percent_of_the_mean_size": 83.6, "mean_absolute_difference_in_changes_between_members_as_percent_of_their_mean_size": null}}}, {"quantity": "the energy of the change from the bare film, against free H2O at 0 K, in eV for each (H2O taken up)", "methods_and_checks": ["Single points, in VASP unless another code is named, on r²SCAN+rVV10 structures that the learned potential PET-MAD searched, at 0 K with static nuclei. One-shot HSE06 is HSE06's energy and levels on r²SCAN+rVV10's orbitals, without self-consistency. r²SCAN+rVV10's adsorption energies of water, with no vibrations, against 10 heats measured on oxides' powders: 39% off on average (our mark is 25%), and 10 are too large in size; the changes between them are 59% off (mark 50%), and 26 of 33 go the right way. This missed our marks. r²SCAN+rVV10's adsorption energies of water and ammonia, with no vibrations, against 6 from thermal desorption off single faces of TiO2 and MgO: 24% off on average (our mark is 25%), and 5 are too large in size; the changes between them are 40% off (mark 50%), and 6 of 6 go the right way. This met our marks. r²SCAN+rVV10's surface energies with water, against 7 measured on powders: 62% off on average (our mark is 25%), and 0 are too large in size; the changes between them are 92% off (mark 50%), and 13 of 17 go the right way. This missed our marks. A search with twice the effort, from another seed, found a lower form, by over 0.02 J/m², in 3 of 34 films with an ending or moved ions that keep their phase. The largest gain was 0.09 J/m², or 8% of their mean surface energy. The records give the forms so found, but a film with no such start may have missed as much."], "members": [{"member": "HfO2", "note": "The bare film that its change counts from lies on another cut of the crystal, so that change includes rearranging the film from one cut to the other. The bare film that its change counts from is only metastable, 0.16 J/m² over one that has left the phase, in r²SCAN+rVV10. Some of its molecules are on no cation, and its levels depend on how those are turned, so they aren't compared.", "r²SCAN+rVV10": -1.686, "r²SCAN": -1.515, "PBEsol": -1.474, "LDA": -1.908, "one-shot HSE06": -1.309}, {"member": "ZrO2", "note": "The bare film that its change counts from lies on another cut of the crystal, so that change includes rearranging the film from one cut to the other. The bare film that its change counts from is only metastable, 0.16 J/m² over one that has left the phase, in r²SCAN+rVV10. Some of its molecules are on no cation, and its levels depend on how those are turned, so they aren't compared.", "r²SCAN+rVV10": -1.553, "r²SCAN": -1.387, "PBEsol": -1.346, "LDA": -1.78, "one-shot HSE06": -1.2}, {"member": "Hf0.5Zr0.5O2", "note": "The bare film that its change counts from lies on another cut of the crystal, so that change includes rearranging the film from one cut to the other. The bare film that its change counts from is only metastable, 0.16 J/m² over one that has left the phase, in r²SCAN+rVV10. Some of its molecules are on no cation, and its levels depend on how those are turned, so they aren't compared.", "r²SCAN+rVV10": -1.614, "r²SCAN": -1.446, "PBEsol": -1.408, "LDA": -1.842, "one-shot HSE06": -1.252}], "agreement": {"margin": 0.03, "all methods": {"on_each_member's_sign": {"agree": 3, "disagree": 0}, "on_each_pair's_order": {"agree": 3, "disagree": 0}}, "r²SCAN against r²SCAN+rVV10": {"on_each_member's_sign": {"agree": 3, "disagree": 0}, "on_each_pair's_order": {"agree": 3, "disagree": 0}, "mean_difference": 0.168, "mean_absolute_difference_as_percent_of_the_mean_size": 10.4, "mean_absolute_difference_in_changes_between_members_as_percent_of_their_mean_size": 3.8}, "PBEsol against r²SCAN+rVV10": {"on_each_member's_sign": {"agree": 3, "disagree": 0}, "on_each_pair's_order": {"agree": 3, "disagree": 0}, "mean_difference": 0.208, "mean_absolute_difference_as_percent_of_the_mean_size": 12.9, "mean_absolute_difference_in_changes_between_members_as_percent_of_their_mean_size": 4.5}, "LDA against r²SCAN+rVV10": {"on_each_member's_sign": {"agree": 3, "disagree": 0}, "on_each_pair's_order": {"agree": 3, "disagree": 0}, "mean_difference": -0.226, "mean_absolute_difference_as_percent_of_the_mean_size": 14.0, "mean_absolute_difference_in_changes_between_members_as_percent_of_their_mean_size": 4.5}, "one-shot HSE06 against r²SCAN+rVV10": {"on_each_member's_sign": {"agree": 3, "disagree": 0}, "on_each_pair's_order": {"agree": 3, "disagree": 0}, "mean_difference": 0.364, "mean_absolute_difference_as_percent_of_the_mean_size": 22.5, "mean_absolute_difference_in_changes_between_members_as_percent_of_their_mean_size": 18.0}}}, {"quantity": "the mean surface stress, in N/m", "methods_and_checks": ["Single points, in VASP unless another code is named, on r²SCAN+rVV10 structures that the learned potential PET-MAD searched, at 0 K with static nuclei. One-shot HSE06 is HSE06's energy and levels on r²SCAN+rVV10's orbitals, without self-consistency. It hasn't been checked against measurements. A search with twice the effort, from another seed, found a lower form, by over 0.02 J/m², in 3 of 34 films with an ending or moved ions that keep their phase. The largest gain was 0.09 J/m², or 8% of their mean surface energy. The records give the forms so found, but a film with no such start may have missed as much."], "members": [{"member": "HfO2", "note": "The bare film that its change counts from lies on another cut of the crystal, so that change includes rearranging the film from one cut to the other. The bare film that its change counts from is only metastable, 0.16 J/m² over one that has left the phase, in r²SCAN+rVV10. Some of its molecules are on no cation, and its levels depend on how those are turned, so they aren't compared.", "r²SCAN+rVV10": -1.44}, {"member": "ZrO2", "note": "The bare film that its change counts from lies on another cut of the crystal, so that change includes rearranging the film from one cut to the other. The bare film that its change counts from is only metastable, 0.16 J/m² over one that has left the phase, in r²SCAN+rVV10. Some of its molecules are on no cation, and its levels depend on how those are turned, so they aren't compared.", "r²SCAN+rVV10": -1.09}, {"member": "Hf0.5Zr0.5O2", "note": "The bare film that its change counts from lies on another cut of the crystal, so that change includes rearranging the film from one cut to the other. The bare film that its change counts from is only metastable, 0.16 J/m² over one that has left the phase, in r²SCAN+rVV10. Some of its molecules are on no cation, and its levels depend on how those are turned, so they aren't compared.", "r²SCAN+rVV10": -1.36}]}]}